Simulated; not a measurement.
{"formula": "Mg4SnGe", "space_group": "P4/mmm", "property": "elastic stiffness", "method": {"name": "r²SCAN, from the stresses under strains of about 1% with the atoms relaxed, at 0 K", "program": "dft", "known_error": "In our tests of r²SCAN on semiconductors and insulators without moments, the bulk modulus was typically 6% from the measured one (167 crystals), and the shear modulus 4%, mostly too high (57). The strained cells have tetrahedra with Blöchl's correction."}, "notes": ["The constants are the independent ones, in Voigt's notation, with x along a and y in the plane of a and b.", "The first three moduli are a polycrystal's, as Hill's means of Reuss's and Voigt's bounds, and they give the sound speeds and the Debye temperature. The hydrostatic bulk modulus is a single crystal's, in the limit of zero pressure. The minimum conductivity is Cahill's estimate of what vibrations alone would carry in the same solid fully disordered, at high temperature, and isn't the crystal's.", "An elastically stable crystal can still have unstable vibrations.", "The values leave out spin–orbit coupling.", "The remaining notes are on the crystal's structure and ground state.", "The ground state's two gaps alone don't show whether spin–orbit coupling has inverted the bands.", "With spin–orbit coupling a gap in r²SCAN is usually too narrow, unless the bands are inverted, so it needn't be nearer the real one than the gap without."], "caution": "The crystal's structure or ground state is in some doubt; see the notes after the results.", "values": {"bulk_modulus_GPa": 50.2, "shear_modulus_GPa": 41.8, "young_modulus_GPa": 98.1, "poisson_ratio": 0.17, "elastically_stable": true, "elastic_constants_GPa": {"C11": 106, "C12": 19.4, "C13": 23.9, "C33": 104, "C44": 42.7, "C66": 40.2}, "density_g_per_cm3": 3.38, "hydrostatic_bulk_modulus_GPa": 50.2, "bulk_modulus_bounds_GPa": [50.2, 50.2], "shear_modulus_bounds_GPa": [41.8, 41.8], "universal_anisotropy_index": 0.0, "bulk_over_shear_modulus": 1.2, "young_moduli_along_x_y_z_GPa": [99.0, 99.0, 95.4], "linear_compressibilities_along_x_y_z_per_TPa": [6.71, 6.71, 6.5], "longitudinal_sound_speed_km_per_s": 5.6, "transverse_sound_speed_km_per_s": 3.52, "mean_sound_speed_km_per_s": 3.87, "debye_temperature_K": 402, "minimum_lattice_thermal_conductivity_W_per_m_K": 0.85}, "structure": {"cell": {"a": 4.637, "c": 6.594}, "sites": [["Mg", "4i", 0, 0.5, 0.2598], ["Sn", "1a", 0, 0, 0], ["Ge", "1d", 0.5, 0.5, 0.5]], "relaxed_in": "r²SCAN", "starting_structure": "a calculated one from the Alexandria database"}, "ground_state": {"method": "r²SCAN", "program": "dft", "energy_above_hull_meV_per_atom": 17, "magnetic_order": "none"}, "notes_on_the_results": {"notes": ["The remaining notes are on the crystal's structure and ground state.", "In r²SCAN, a gap as narrow as this crystal's is often half the real one, or less."]}, "run_times": {"this_property": ["r²SCAN relaxation in a fixed cell for the elastic constants, 4 runs (6 atoms, 2,475 k-points, 3 steps): 11 to 20 s each on 16 vCPUs (AMD EPYC), summing to 64 s."]}}